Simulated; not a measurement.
{"material": "amorphous Si₆₄Zr₂₀Ge₁₆ oxide", "family": "silicate glasses and oxynitrides", "design": {"base": "Si", "second": "Zr", "second_percent": 20, "third": "Ge", "third_percent": 16, "fourth": null, "fourth_percent": 0, "nitrogen": 0}, "nominal_atomic_percent": {"Ge": 5.33, "O": 66.67, "Si": 21.33, "Zr": 6.67}, "method": "One cell of this glass, which learned potentials quenched from the melt and DFT then relaxed. One cell's values scatter about the glass's. Springs kept the hot anions from pairing. So fast a quench leaves more disorder than a real glass has, and the composition may really crystallise or unmix. VASP then calculated the cells in r²SCAN+rVV10 at one k-point, without spin. A cell counts as relaxed if no force is over 0.15 eV/Å. A learned potential proposes how the ions follow a strain or a field, and directions in which it slides are pinned. That can leave one cell's modulus a fifth too high. The moduli are Voigt's averages, an upper bound. Neighbours are counted within 1.32 times the cation's usual distance to its three nearest anions, and their means are over the cations. The mean bond length averages each kind of bond's median. The formation energy is from the elements' crystals and molecules, whose runs had their own cutoff and k-meshes, with no correction. The electrons' responses are plain r²SCAN's. The spectrum is of independent electrons on a finer mesh, with the empty bands raised by HSE06's shift. Tauc's line is fitted where α is 30,000 to 200,000 per cm, and no gap is given where it ends well below the cells' lowest transitions. The index is at 633 nm, from ε∞ in a finite field, with that spectrum's dispersion.", "check_against_measurements": {"summary": "Against measurements on dense films and bulk glasses of oxides and oxynitrides, this method's mean error, and its root-mean-square error in a change, were: density 1% low and 5% (45 cases); Young's modulus 18% low and 21% (29 cases); index 1% high and 3% (34 cases); dielectric constant κ 3% low and 37% (76 cases); Tauc gap 13% low and 23% (31 cases, and 1 with no value). Over amorphous materials of all sorts, they were 1% high and 2% for 50 bond lengths, and 1% high and 13% for 53 coordination numbers. No formation energy or thermal conductivity was compared.", "properties": {"density": {"bar": "met", "least_change_taken_as_resolved": "12%"}, "Young's modulus": {"bar": "missed, with an error in a change of 21% (23% among films), against a bar of 11% and 64% for predicting no change", "least_change_taken_as_resolved": "26%"}, "refractive index": {"bar": "missed, with an error in a change of 4.1% among films, against a bar of 3.5% and 19% for predicting no change", "least_change_taken_as_resolved": "7%"}, "dielectric constant κ": {"bar": "missed, with an error in a change of 37% (45% among films), against a bar of 15% and 90% for predicting no change", "least_change_taken_as_resolved": "45%"}, "Tauc gap": {"bar": "missed, with an error in a change of 23%, against a bar of 9% and 39% for predicting no change", "least_change_taken_as_resolved": "26%"}, "mean bond length": {"bar": "missed, with an error in a change of 2.7% among films, against a bar of 2% and 22% for predicting no change", "least_change_taken_as_resolved": "4%"}, "mean coordination number": {"bar": "missed, with an error in a change of 13% (15% among films), against a bar of 10% and 69% for predicting no change", "least_change_taken_as_resolved": "17%"}}}, "atoms_in_the_cell": {"Ge": 5, "O": 66, "Si": 21, "Zr": 7}, "density_g_per_cm3": 3.17, "youngs_modulus_gpa": 82.134, "mean_coordination": 4.455, "mean_bond_length_angstrom": 1.775, "formation_energy_ev_per_atom": -2.906, "static_dielectric_constant": 6.815, "refractive_index": 1.651, "tauc_gap_ev": 5.843, "bulk_modulus_gpa": 58.016, "shear_modulus_gpa": 32.489, "electronic_dielectric_constant": 2.677, "hse06_gap_between_levels_at_gamma_ev": 5.7, "failures": [], "structure_from_the_learned_potential": {"cubic_cell_side_angstrom": 11.196, "positions_angstrom": {"Ge": [[9.243, 5.701, 5.618], [8.988, 2.341, 5.713], [9.377, 5.263, 8.592], [4.997, 4.376, 7.039], [3.987, 0.224, 8.607]], "O": [[2.201, 2.254, 3.693], [9.445, 0.092, 2.397], [1.986, 9.324, 0.46], [6.251, 8.042, 8.971], [0.152, 10.959, 7.009], [5.878, 3.769, 10.153], [0.452, 6.331, 2.824], [6.084, 8.69, 0.186], [3.647, 9.839, 9.286], [0.776, 4.254, 1.266], [9.443, 3.988, 5.29], [2.36, 0.848, 8.214], [8.363, 10.337, 4.355], [4.144, 7.23, 9.845], [10.464, 3.884, 8.482], [7.549, 4.384, 0.973], [8.505, 6.85, 4.545], [3.528, 4.317, 7.982], [0.234, 1.66, 2.116], [4.64, 1.493, 9.624], [5.738, 5.886, 7.489], [8.411, 4.218, 9.706], [2.19, 7.589, 8.428], [9.064, 1.922, 7.371], [7.016, 6.216, 10.28], [9.601, 1.751, 0.096], [4.163, 9.348, 1.892], [4.344, 8.113, 7.271], [5.14, 0.015, 7.359], [11.109, 10.915, 0.473], [10.776, 6.431, 5.986], [5.249, 6.39, 0.694], [3.284, 4.786, 0.352], [7.101, 4.463, 3.54], [6.37, 10.813, 1.697], [5.806, 10.961, 4.521], [0.848, 10.155, 9.389], [1.17, 6.369, 10.607], [1.857, 8.632, 3.014], [0.093, 1.546, 8.938], [5.507, 2.266, 3.597], [1.392, 8.89, 6.108], [5.87, 2.907, 7.621], [3.723, 2.025, 5.851], [2.307, 11.17, 2.314], [1.305, 5.32, 7.863], [9.645, 4.522, 2.6], [3.036, 6.535, 2.211], [1.985, 0.178, 5.241], [10.056, 6.682, 9.27], [2.239, 6.573, 4.743], [10.989, 10.134, 4.442], [4.66, 4.575, 2.642], [7.335, 1.676, 9.479], [1.241, 2.632, 6.185], [10.123, 6.075, 0.652], [2.514, 2.309, 1.062], [6.717, 8.137, 6.286], [8.099, 2.324, 2.47], [8.433, 5.651, 7.206], [10.78, 8.47, 10.952], [1.796, 3.679, 10.01], [5.134, 4.313, 5.293], [7.398, 1.842, 5.22], [6.412, 8.428, 2.863], [10.008, 1.307, 4.723]], "Si": [[9.77, 11.079, 3.998], [3.606, 8.348, 8.69], [7.123, 4.681, 10.675], [1.831, 1.51, 2.313], [0.849, 10.316, 5.675], [4.149, 5.613, 1.524], [5.59, 3.884, 3.779], [5.813, 7.343, 10.509], [10.863, 5.284, 1.866], [2.595, 9.621, 1.943], [2.034, 3.703, 0.424], [0.837, 0.214, 8.396], [2.265, 1.783, 5.244], [0.605, 9.708, 10.922], [1.89, 7.011, 3.231], [5.938, 2.406, 9.236], [5.76, 9.309, 1.643], [10.316, 0.887, 1.236], [5.869, 7.519, 7.494], [8.142, 3.916, 2.405], [10.852, 6.9, 10.672]], "Zr": [[9.265, 2.231, 9.331], [1.217, 3.287, 8.036], [5.519, 1.191, 5.794], [7.421, 8.518, 4.518], [6.966, 0.789, 3.153], [2.605, 5.712, 9.452], [1.37, 6.956, 6.475]]}}, "structure_relaxed_by_dft": {"cubic_cell_side_angstrom": 11.152, "positions_angstrom": {"Ge": [[9.124, 5.728, 5.573], [8.995, 2.351, 5.692], [9.338, 5.256, 8.504], [4.882, 4.268, 6.996], [3.992, 0.224, 8.599]], "O": [[2.299, 2.261, 3.667], [9.409, 0.108, 2.376], [1.947, 9.269, 0.457], [6.194, 7.977, 8.904], [0.181, 10.945, 6.939], [5.858, 3.789, 10.094], [0.421, 6.37, 2.769], [6.086, 8.677, 0.146], [3.627, 9.815, 9.309], [0.76, 4.239, 1.296], [9.394, 4.008, 5.251], [2.37, 0.842, 8.17], [8.394, 10.318, 4.355], [4.105, 7.207, 9.827], [10.443, 3.887, 8.386], [7.488, 4.363, 0.988], [8.418, 6.899, 4.496], [3.438, 4.121, 7.985], [0.255, 1.648, 2.172], [4.641, 1.488, 9.619], [5.537, 5.818, 7.479], [8.412, 4.221, 9.675], [2.123, 7.581, 8.45], [9.048, 1.902, 7.343], [7.021, 6.216, 10.257], [9.615, 1.843, 0.121], [4.156, 9.322, 1.831], [4.252, 8.098, 7.25], [5.161, 11.112, 7.37], [11.071, 10.915, 0.451], [10.647, 6.452, 6.029], [5.227, 6.375, 0.695], [3.255, 4.774, 0.338], [7.051, 4.424, 3.567], [6.384, 10.769, 1.694], [5.892, 10.775, 4.543], [0.825, 10.106, 9.332], [1.143, 6.36, 10.59], [1.887, 8.602, 3.027], [0.117, 1.551, 8.901], [5.503, 2.188, 3.617], [1.45, 8.873, 6.091], [5.852, 2.858, 7.584], [3.789, 2.002, 5.861], [2.32, 11.123, 2.299], [1.328, 5.317, 7.826], [9.586, 4.546, 2.615], [3.038, 6.479, 2.244], [2.067, 0.178, 5.205], [10.021, 6.683, 9.178], [2.163, 6.506, 4.748], [11.029, 10.121, 4.377], [4.643, 4.478, 2.582], [7.335, 1.685, 9.473], [1.28, 2.618, 6.128], [10.037, 6.024, 0.607], [2.502, 2.294, 1.03], [6.614, 8.038, 6.237], [8.1, 2.322, 2.477], [8.3, 5.617, 7.166], [10.685, 8.454, 10.918], [1.723, 3.683, 9.983], [5.039, 4.302, 5.248], [7.411, 1.787, 5.211], [6.378, 8.362, 2.809], [10.024, 1.329, 4.694]], "Si": [[9.793, 11.055, 3.971], [3.545, 8.335, 8.689], [7.117, 4.677, 10.635], [1.86, 1.508, 2.31], [0.912, 10.289, 5.628], [4.137, 5.575, 1.516], [5.539, 3.821, 3.765], [5.791, 7.315, 10.456], [10.794, 5.288, 1.849], [2.589, 9.574, 1.924], [2.0, 3.695, 0.426], [0.84, 0.216, 8.347], [2.335, 1.783, 5.218], [0.574, 9.676, 10.872], [1.872, 6.979, 3.229], [5.933, 2.406, 9.211], [5.752, 9.274, 1.606], [10.297, 0.928, 1.238], [5.76, 7.445, 7.448], [8.099, 3.92, 2.416], [10.771, 6.885, 10.608]], "Zr": [[9.261, 2.249, 9.294], [1.264, 3.265, 7.985], [5.563, 1.092, 5.79], [7.305, 8.581, 4.502], [7.017, 0.769, 3.141], [2.576, 5.702, 9.444], [1.313, 6.941, 6.476]]}}, "run_times": ["melt and quench on the learned potential PET-MAD-S 1.6 (with VASP's single points, to correct its pressure), 6 runs (99 to 102 atoms): 3,534 to 8,291 s each on 4 vCPUs (AMD EPYC, Intel Xeon).", "r²SCAN+rVV10 relaxation in VASP, 6 runs (99 to 102 atoms): 641 to 1,785 s each on 16 vCPUs (AMD EPYC).", "r²SCAN response to a field in VASP, 4 runs (99 to 102 atoms): 2,251 to 2,855 s each on 16 vCPUs (AMD EPYC, Intel Xeon).", "r²SCAN response to a field in VASP (again, by damped steps, as the Born charges had missed their sum rule), 2 runs (99 atoms): 3,187 to 4,908 s each on 16 vCPUs (AMD EPYC).", "r²SCAN+rVV10 force constants in VASP, 4 runs (99 to 102 atoms): 845 to 1,199 s each on 16 vCPUs (AMD EPYC, Intel Xeon).", "r²SCAN+rVV10 elastic constants in VASP, 6 runs (99 to 102 atoms): 1,444 to 4,788 s each on 16 vCPUs (AMD EPYC, Intel Xeon).", "HSE06 levels in VASP, 4 runs (99 to 102 atoms): 233 to 262 s each on 16 vCPUs (AMD EPYC).", "r²SCAN optical spectrum in VASP, 4 runs (99 to 102 atoms): 644 to 992 s each on 16 vCPUs (AMD EPYC)."]}